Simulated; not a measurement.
{"formula": "LiCa3OsO6", "space_group": "R-3c", "property": "sound speeds, the Debye temperature, and rough estimates of the thermal conductivity", "method": {"name": "Christoffel's equation for sound, starting from the crystal as relaxed in vdW-DF3-opt2", "program": "VASP 6.6.1", "run_in": "vdW-DF3-opt2", "by_quantity": ["Debye temperature, longitudinal speed of sound, transverse speed of sound: vdW-DF3-opt2, from the elastic constants"], "in_general": "The elastic constants, from strained cells in the ground state's own method, give the speeds and the Debye temperature. Cahill's model gives the conductivity of a glass, and Slack's formula a rough one for the crystal, with no scattering calculated and the anharmonicity guessed from Poisson's ratio. In our test on 51 measured crystals, with r²SCAN's elastic constants, Slack's was typically off by a factor of 2.6, either way. The ground state's own program gives the stresses. Our own scripts fit the elastic constants to them, and apply the published formulas."}, "values": {"longitudinal_sound_speed_of_a_polycrystal_in_km/s": 6.04, "shear_sound_speed_of_a_polycrystal_in_km/s": 3.4, "Debye_mean_of_the_sound_speeds_in_km/s": 3.77, "highest_sound_speed_in_any_direction_in_km/s": 6.37, "lowest_sound_speed_in_any_direction_in_km/s": 3.1, "acoustic_impedance_of_a_polycrystal_in_MRayl": 31.5, "Debye_temperature_from_the_elastic_constants_in_K": 491, "least_lattice_thermal_conductivity_at_300_K_by_Cahill's_model_in_W/(m_K)": 1.16, "lattice_thermal_conductivity_at_300_K_by_Slack's_formula_in_W/(m_K)": 5.4}, "structure": {"cell": {"a": 9.222, "c": 10.727}, "sites": [["Li", "6a", 0, 0, 0.25], ["Ca", "18e", 0.3558, 0, 0.25], ["Os", "6b", 0, 0, 0], ["O", "36f", 0.0274, 0.185, 0.3927]], "relaxed_in": "vdW-DF3-opt2", "starting_structure": "a measured one from the Crystallography Open Database"}, "notes_on_the_results": {"notes": ["Sound, from the elastic constants by VASP's vdW-DF3-opt2: in a polycrystal 6.04 km/s lengthwise and 3.40 in shear, from a bulk modulus of 110 GPa, a shear modulus of 60.2 GPa and a density of 5.21 g/cm³. Its acoustic impedance is 31.5 MRayl.", "The three waves' speeds in km/s are 6.00, 3.49 and 3.10 along a; 6.37, 3.49 and 3.49 along c. Over all directions they range from 3.10 to 6.37.", "Debye temperature: 491 K, from a mean speed of 3.77 km/s, which is over the single crystal's directions and weights the slowest waves most.", "Cahill's model gives 1.16 W/(m K) at 300 K for the conductivity that its lattice would have as a glass, which is roughly the least that it could have.", "Slack's formula gives 5.4 W/(m K) at 300 K, for 22 atoms in the primitive cell and a Grüneisen parameter of 1.59, which is only guessed from Poisson's ratio, 0.27. No scattering of phonons was calculated."]}, "run_times": {"this_calculation": ["The learned potential PET-OMat, finite-difference Hessian to precondition DFT's relaxation, 5 runs (22 atoms): 10 to 11 s each on 4 vCPUs, summing to 53 s.", "VASP, vdW-DF3-opt2 relaxation in a fixed cell for the elastic constants, 5 runs (22 atoms, 256 k-points, spin-polarised): from 5.3 min (2 steps) to 24 min (3 steps) on 32 vCPUs, summing to 93 min.", "Together these used 50 vCPU-hours."]}}